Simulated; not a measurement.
{"formula": "CsPa2Cl8", "space_group": "P-1", "property": "electric field gradients and quadrupole couplings", "method": {"name": "r²SCAN+rVV10", "program": "dft", "known_error": "In our tests on 74 crystals, none a known magnet or with a U, 83 quadrupole couplings lay typically 10% from the measured ones, but small ones can be far off, and in four salts with nearly degenerate d orbitals Fe's Mössbauer splittings were mostly 1.6 to 3 times too large."}, "notes": ["The gradients are for atoms at rest. Vzz is the tensor's principal value of largest size. A coupling is the size of eQVzz/h, for the isotope's tabulated quadrupole moment Q (Stone, IAEA, INDC(NDS)-0833, 2021). A site's number counts its element's sites in the structure's order.", "Spin–orbit coupling is left out, which can move the gradients at and beside Pa. In our tests it moved some heavy elements' by next to nothing, and Bi's in Bi₂Se₃ by over half.", "The gradients are those of the magnetic state, whose order, uneven filling of the orbitals or slight distortion can give a site a gradient or an asymmetry that the structure's symmetry forbids. Where it makes a site's atoms differ, the largest is given. An NQR line leaves out the hyperfine field of that order, which would split it.", "The remaining notes are on the crystal's structure and ground state.", "Few compounds of Pa have been made, so a missing competing phase is likelier than usual.", "A partly filled 5f shell has several states in r²SCAN, and a calculation can end in one that is up to 0.1 eV per atom above the lowest, with another gap and another ranking of the magnetic orders. An order of the 5f electrons can distort a crystal far more here than it really does: in our tests it strained a cubic one by 3.5%.", "r²SCAN puts the filled 5f levels of protactinium too high and the empty ones too low, so the real gap may be much wider than r²SCAN's, as it was by 1.5 to 2 eV in our tests of three dioxides.", "r²SCAN+rVV10 can choose the wrong magnetic order, or give one to a crystal that really has none."], "caution": "Some of these results are doubtful; see the notes after them.", "values": {"sites": {"Cs": {"Vzz_1e21_V_per_m2": 5.17, "asymmetry": 0.54, "isotope": "133Cs", "quadrupole_coupling_size_MHz": 0.429, "highest_NQR_line_MHz": 0.089}, "Pa": {"Vzz_1e21_V_per_m2": null}, "Cl1": {"Vzz_1e21_V_per_m2": -3.55, "asymmetry": 0.95, "Vzz_axis": "at 89° to its shortest bond (to Pa)", "isotope": "35Cl", "quadrupole_coupling_size_MHz": 7.02, "highest_NQR_line_MHz": 4.01}, "Cl2": {"Vzz_1e21_V_per_m2": -2.27, "asymmetry": 0.87, "Vzz_axis": "at 88° to its shortest bond (to Pa)", "isotope": "35Cl", "quadrupole_coupling_size_MHz": 4.48, "highest_NQR_line_MHz": 2.51}, "Cl3": {"Vzz_1e21_V_per_m2": -4.43, "asymmetry": 0.83, "Vzz_axis": "at 88° to its shortest bond (to Pa)", "isotope": "35Cl", "quadrupole_coupling_size_MHz": 8.75, "highest_NQR_line_MHz": 4.85}, "Cl4": {"Vzz_1e21_V_per_m2": -6.28, "asymmetry": 0.26, "Vzz_axis": "at 84° to its shortest bond (to Pa)", "isotope": "35Cl", "quadrupole_coupling_size_MHz": 12.4, "highest_NQR_line_MHz": 6.28}}}, "structure": {"cell": {"a": 6.614, "b": 6.638, "c": 8.693, "alpha": 110.13, "beta": 94.74, "gamma": 99.91}, "sites": [["Cs", "1a", 0, 0, 0], ["Pa", "2i", 0.3047, 0.2339, 0.5657], ["Cl", "2i", 0.0972, 0.8425, 0.5949], ["Cl", "2i", 0.1845, 0.4427, 0.845], ["Cl", "2i", 0.3396, 0.428, 0.325], ["Cl", "2i", 0.3919, 0.9155, 0.2847]], "relaxed_in": "r²SCAN+rVV10", "starting_structure": "a calculated one from the Alexandria database"}, "ground_state": {"method": "r²SCAN+rVV10", "program": "dft", "energy_above_hull_meV_per_atom": 25, "magnetic_order": "ferromagnetic", "kind_of_order_is_decided_in_this_method": false}, "notes_on_the_results": {"notes": ["In 10²¹ V/m², Vzz comes out as −12.1 (asymmetry 0.27) at Pa. That isn't given as a value, since the f shell may be partly filled, and this calculation can't be relied on for which of its orbitals are filled.", "By Löwdin's projections, Cl1's p orbital along the axis of Vzz holds 1.82 electrons, and the two across it 1.76 each on average; Cl3's p orbital along the axis of Vzz holds 1.85 electrons, and the two across it 1.75 each on average; Cl4's p orbital along the axis of Vzz holds 1.86 electrons, and the two across it 1.75 each on average. These counts move charge from anions to cations, so they compare only between sites with like neighbours, and to about 0.03 electron. In our tests an imbalance of under 0.2 electron followed the gradient poorly.", "Where the asymmetry is near 1, Vzz's sign and axis say little.", "The remaining notes are on the crystal's structure and ground state.", "The crystal's relaxation began in space group C2/m with 11 atoms in the primitive cell, and didn't keep that symmetry.", "The ground state's moments on protactinium are the spins alone, without the orbital moments that spin–orbit coupling brings. The real moments on protactinium, and their order, may be quite different, or they may vanish.", "The magnetic order is undecided, since an order that lay near or below parallel spins in rougher runs has no final run on this structure."]}, "run_times": {"this_property": ["r²SCAN+rVV10 single point with electric field gradients (22 atoms, 120 k-points, spin-polarised): 7.9 min on 16 vCPUs (Intel Xeon).", "r²SCAN+rVV10 single point (22 atoms, 120 k-points, spin-polarised): 4.6 min on 16 vCPUs (AMD EPYC).", "Together these used 3.3 vCPU-hours."]}}